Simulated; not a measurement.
{"formula": "Ac2MoSbO8", "space_group": "P-1", "property": "effective masses", "method": {"name": "r²SCAN+U without spin–orbit coupling or phonons, as the bare bands' conductivity masses, averaged over each edge's carriers at 300 K", "program": "The DFT code and BoltzTraP2 26.3.1"}, "notes": ["A carrier's mass is the harmonic mean over directions.", "The distance to the next band is the least at one k-point, among the states within 0.1 eV of the edge.", "Spin–orbit coupling on its heavy atoms can change the masses markedly.", "The moments are held in their order, which a real crystal may have lost at 300 K. Another order, even of nearly the same energy, can halve or double a heavy mass.", "Values are capped at 50 mₑ. A heavier mass is only rough, and the interpolation's noise can make it far too light.", "These masses can depend strongly on the U, and with the same U two codes differed by a quarter in one of our tests. Real carriers in such a crystal may hop as small polarons, which are left out.", "The remaining notes are on the crystal's structure and ground state.", "The gap in r²SCAN+U may be too narrow, but a U on Mo or W can also open a gap in a crystal that is really a metal.", "r²SCAN+U can choose the wrong magnetic order, or give one to a crystal that really has none.", "A U can give moments to a compound with one d electron that really has none, as it does the metal SrVO₃, and VO₂, whose ions really pair."], "caution": "Some of these results are doubtful; see the notes after them.", "values": {"electron_mass_mₑ": 6.7, "electron_masses_by_direction_mₑ": {"at 4° from b": 2.7, "at 3° from [10−1]": 15, "at 21° from [1−11]": "over 50"}, "electron_density_of_states_mass_mₑ": 6.5, "effective_density_of_conduction_states_at_300_K_per_cm3": 4.2e+20, "distance_to_the_next_conduction_band_of_its_spin_eV": 0.07, "hole_mass_mₑ": 9.0, "hole_masses_by_direction_mₑ": {"at 4° from [1−11]": 4.1, "at 8° from [1−1−1]": 14, "at 14° from [110]": "over 50"}, "hole_density_of_states_mass_mₑ": 10, "effective_density_of_valence_states_at_300_K_per_cm3": 8.5e+20, "distance_to_the_next_valence_band_of_its_spin_eV": 0.43}, "structure": {"cell": {"a": 5.645, "b": 6.179, "c": 6.199, "alpha": 77.38, "beta": 76.85, "gamma": 68.01}, "sites": [["Ac", "2i", 0.3873, 0.3442, 0.8006], ["Mo", "1a", 0, 0, 0], ["Sb", "1b", 0, 0, 0.5], ["O", "2i", 0.1868, 0.0846, 0.6916], ["O", "2i", 0.2092, 0.0729, 0.1858], ["O", "2i", 0.2306, 0.6869, 0.0181], ["O", "2i", 0.2541, 0.6832, 0.5164]], "relaxed_in": "r²SCAN+U (U = 2.7 eV on Mo)", "starting_structure": "a calculated one from the Alexandria database"}, "ground_state": {"method": "r²SCAN+U", "program": "dft", "energy_above_hull_meV_per_atom": 79, "magnetic_order": "antiferromagnetic"}, "notes_on_the_results": {"notes": ["Electrons: 2.72 mₑ at 4° from b, 14.7 at 3° from [10−1] and 100 at 21° from [1−11], with a harmonic mean of 6.72. Their density-of-states mass, with all bands and valleys, is 6.54 mₑ. At the edge's own wavevector, the next band of its spin lies 0.13 eV higher. Among the states within 0.1 eV of the edge, that vertical distance falls to about 0.07 eV.", "Holes: 4.07 mₑ at 4° from [1−11], 13.7 at 8° from [1−1−1] and 78 at 14° from [110], with a harmonic mean of 9.05. Their density-of-states mass, with all bands and valleys, is 10.5 mₑ. At the edge's own wavevector, the next band of its spin lies 0.51 eV lower. Among the states within 0.1 eV of the edge, that vertical distance falls to about 0.43 eV.", "The magnetic cell is twice as large as the crystal's primitive cell. That folds the bands, so the next band can be the same one, brought from another wavevector."], "on_the_method": {"known_error": "We have no test on magnets or on bands as narrow as its electrons' and holes', whose masses depend strongly on the functional and the U, and whose real carriers often hop as small polarons."}}, "run_times": {"this_property": ["r²SCAN+U single point with band energies, 5 runs (24 atoms, 105 k-points, spin-polarised): from 1.9 min (bands at 74 k-points) to 6.0 min (bands at 320 k-points) on 16 vCPUs (Intel Xeon), summing to 20 min.", "BoltzTraP2, band interpolation and Boltzmann transport (24 atoms, 8 bands, 343 irreducible k-points): 3 s on 4 vCPUs (AMD EPYC).", "Together these used 5.4 vCPU-hours."]}}